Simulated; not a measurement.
{"formula": "AgAlSeS", "space_group": "I2_12_12_1", "property": "Seebeck coefficient against doping and temperature", "of": {"carriers": "electrons"}, "method": {"name": "Boltzmann equation at a constant relaxation time, on r²SCAN's bands with spin–orbit coupling", "program": "The DFT code and BoltzTraP2 26.3.1", "known_error": "In our only tests with gaps over 1 eV in r²SCAN, on three oxides and TiCoSb, whose gaps reach 2.2 eV, it fell short of all 14 measured coefficients, typically by a third."}, "notes": ["BoltzTraP2 interpolated the bands from 183 k-points that symmetry leaves distinct, and misses further points near the edges by about 2 meV.", "Each mass is that of one parabolic band with as many electrons and the same conductivity or Seebeck coefficient.", "The values without an axis are for grains of all orientations side by side.", "While one sign of carrier conducts, the coefficient depends on how the relaxation time changes with energy, and not on its length. The second set of values has scattering in proportion to the density of states, which in doped crystals missed measurements by more, nearly always falling short, and sometimes had the wrong sign.", "The highest power factor is sought among the dopings of 10¹⁷ to 10²¹ per cm³ that give the coefficient the carriers' own sign, and leave the Fermi level within 0.5 eV of the gap.", "Doping only moves the Fermi level in the static crystal's bands, which is crude at 10²¹ per cm³. Phonon drag and polarons are left out, and whether the crystal can be so doped or so heated isn't calculated.", "The remaining notes are on the crystal's structure and ground state.", "r²SCAN puts Cu's and Ag's filled d levels too high, so such a compound's gap is typically 0.6 to 1.1 eV too narrow, and can close."], "caution": "Some of these results are doubtful; see the notes after them.", "values": {"net_doping_per_cm3": [1e+18, 1e+19, 1e+20, 1e+21], "seebeck_coefficient_microvolt_per_K": {"300 K": [-296, -122, -32, null], "600 K": [-386, -198, -64, null], "900 K": [-441, -249, -94, null]}, "seebeck_coefficient_with_scattering_by_density_of_states_microvolt_per_K": {"300 K": [-246, -85, -14, null], "600 K": [-333, -149, -30, null], "900 K": [-385, -194, -48, null]}, "seebeck_coefficient_by_axis_microvolt_per_K": {"a": {"300 K": [-295, -122, -32, null], "600 K": [-386, -198, -64, null], "900 K": [-441, -249, -94, null]}, "b": {"300 K": [-296, -123, -33, null], "600 K": [-386, -198, -65, null], "900 K": [-442, -249, -94, null]}, "c": {"300 K": [-295, -122, -32, null], "600 K": [-386, -197, -64, null], "900 K": [-441, -248, -93, null]}}, "conductivity_over_relaxation_time_1e18_per_ohm_m_s": {"300 K": [0.13, 1.2, 10, null], "600 K": [0.12, 1.2, 10, null], "900 K": [0.11, 1.1, 9.7, null]}, "conductivity_over_relaxation_time_by_axis_1e18_per_ohm_m_s": {"a": {"300 K": [0.12, 1.2, 9.8, null], "600 K": [0.12, 1.1, 9.7, null], "900 K": [0.11, 1.1, 9.4, null]}, "b": {"300 K": [0.13, 1.2, 10, null], "600 K": [0.12, 1.2, 10, null], "900 K": [0.12, 1.1, 9.9, null]}, "c": {"300 K": [0.13, 1.3, 10, null], "600 K": [0.12, 1.2, 10, null], "900 K": [0.12, 1.1, 9.9, null]}}, "fermi_level_above_the_conduction_band_bottom_eV": {"300 K": [-0.02, 0.07, 0.32, null], "600 K": [-0.1, 0.04, 0.31, null], "900 K": [-0.2, -0.01, 0.3, null]}, "conductivity_mass_in_electron_masses": {"300 K": [0.22, 0.23, 0.28, null], "600 K": [0.23, 0.24, 0.28, null], "900 K": [0.25, 0.25, 0.29, null]}, "seebeck_mass_in_electron_masses": {"300 K": [0.21, 0.21, 0.23, null], "600 K": [0.22, 0.22, 0.24, null], "900 K": [0.22, 0.22, 0.24, null]}, "highest_power_factor_over_relaxation_time_1e10_W_per_m_K2_s": {"300 K": 1.9, "600 K": 5.1, "900 K": 9.1}, "doping_at_that_power_factor_per_cm3": {"300 K": 9e+18, "600 K": 3e+19, "900 K": 5e+19}, "seebeck_coefficient_at_that_power_factor_microvolt_per_K": {"300 K": -132, "600 K": -133, "900 K": -137}, "gap_of_these_bands_eV": 2.06}, "structure": {"cell": {"a": 5.763, "b": 5.96, "c": 10.63}, "sites": [["Ag", "4c", 0, 0.25, 0.1068], ["Al", "4c", 0, 0.25, 0.6213], ["Se", "4a", 0.2801, 0, 0.25], ["S", "4b", 0.25, 0.5515, 0]], "relaxed_in": "r²SCAN", "starting_structure": "a calculated one from the Open Quantum Materials Database"}, "ground_state": {"method": "r²SCAN", "program": "dft", "energy_above_hull_meV_per_atom": 4, "magnetic_order": "none"}, "notes_on_the_results": {"notes": ["The bands have a gap of 2.06 eV, against a gap of 2.09 eV without spin–orbit coupling.", "Within 0.3 eV of their bottom, the conduction bands have minima at Γ (one valley).", "A null Seebeck coefficient at one doping is where the Fermi level would lie over 0.5 eV beyond the gap, which wasn't calculated."]}, "run_times": {"this_property": ["r²SCAN+SOC single point with band energies, 3 runs (8 atoms, 72 k-points): from 11 s (bands at 27 k-points) to 27 s (bands at 144 k-points) on 16 vCPUs (AMD EPYC), summing to 54 s.", "BoltzTraP2, band interpolation and Boltzmann transport (8 atoms, 14 bands, 183 irreducible k-points): 6 s on 4 vCPUs (Intel Xeon).", "BoltzTraP2, band interpolation and search for valleys (8 atoms, 14 bands, 183 irreducible k-points): 3 s on 4 vCPUs (Intel Xeon).", "Together these used 15 vCPU-minutes."]}}